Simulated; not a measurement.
{"formula": "Sr3Mg2P4", "space_group": "C2/m", "property": "band gap", "method": {"name": "HSE06, without phonons or spin–orbit coupling, but for the values that name the coupling", "program": "dft", "known_error": "In our tests on 27 semiconductors to which it gave under 1 eV, HSE06 missed the measured gap by 0.2 eV on average."}, "notes": ["HSE06's band edges were sought on its k-mesh, at points where the ground state's bands lie at or near their edges, and where its own levels pointed to a narrower gap. So a place that symmetry doesn't fix is usually taken from those bands, and is only rough.", "The change that spin–orbit coupling makes to the gap is from HSE06 made self-consistent with it.", "Coordinates of k are in the reciprocal axes of the conventional cell."], "values": {"band_gap_eV": 0.46, "gap_type": "indirect", "valence_top_at": "zone-boundary point k = (1, 0, −0.5)", "conduction_bottom_at": "near k = (0.43, 0, −0.5)", "least_direct_gap_eV": 0.51, "least_direct_gap_at": "zone-boundary point k = (1, 0, −0.5)", "band_gap_with_spin_orbit_eV": 0.46, "least_direct_gap_with_spin_orbit_eV": 0.51}, "structure": {"cell": {"a": 16.018, "b": 4.337, "c": 6.852, "beta": 111.89}, "sites": [["Sr", "2a", 0, 0, 0], ["Sr", "4i", 0.1397, 0, 0.5598], ["Mg", "4i", 0.3249, 0, 0.0229], ["P", "4i", 0.207, 0, 0.1927], ["P", "4i", 0.4893, 0, 0.3266]], "relaxed_in": "r²SCAN", "starting_structure": "a calculated one from the Alexandria database"}, "ground_state": {"method": "r²SCAN", "program": "dft", "energy_above_hull_meV_per_atom": 47, "band_gap_eV": 0.08, "magnetic_order": "none"}, "notes_on_the_results": {"notes": ["At their nearest, the two edges' k-points lie 0.24 Å⁻¹ apart."]}, "run_times": {"this_property": ["HSE06 single point with band energies, 8 runs (9 atoms): from 10 s (36 k-points, bands at 4 k-points) to 20 s (72 k-points, bands at 5 k-points) on 16 vCPUs (AMD EPYC), summing to 2.0 min.", "r²SCAN+SOC single point with band energies (9 atoms, 60 k-points, with a search for the band edges over many further k-points): 10 s on 16 vCPUs (AMD EPYC).", "HSE06+SOC single point with band energies, 4 runs (9 atoms, 50 k-points): from 83 s (bands at 3 k-points) to 1.8 min (bands at 5 k-points) on 16 vCPUs (AMD EPYC), summing to 6.5 min.", "Together these used 2.3 vCPU-hours."]}}